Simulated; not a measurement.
{"formula": "Ba8AsP3Cl4", "space_group": "R-3m", "property": "band gap", "method": {"name": "HSE06, without phonons or spin–orbit coupling, but for the values that name the coupling", "program": "dft", "known_error": "In our tests on 150 semiconductors to which it gave 1 to 4 eV, HSE06 missed the measured gap by 0.3 eV on average, and was up to about 1 eV too narrow in ionic ones."}, "notes": ["Whether the gap is direct is left open, since the calculated cell is nearly 4 copies of a smaller one, whose bands it folds together."], "values": {"band_gap_eV": 1.77, "gap_type": null, "least_direct_gap_eV": null, "band_gap_with_spin_orbit_eV": 1.73}, "structure": {"cell": {"a": 9.329, "c": 22.331}, "sites": [["Ba", "6c", 0, 0, 0.2578], ["Ba", "18h", 0.1651, 0.8349, 0.5907], ["As", "3a", 0, 0, 0], ["P", "9e", 0.5, 0, 0], ["Cl", "3b", 0, 0, 0.5], ["Cl", "9d", 0.5, 0, 0.5]], "relaxed_in": "r²SCAN+rVV10", "starting_structure": "a calculated one from the Alexandria database"}, "ground_state": {"method": "r²SCAN+rVV10", "program": "dft", "energy_above_hull_meV_per_atom": 1, "band_gap_eV": 1.29, "magnetic_order": "none"}, "notes_on_the_results": {"notes": ["The gap with spin–orbit coupling is HSE06's, less the 0.04 eV that the coupling takes from the gap in r²SCAN on this structure."]}, "run_times": {"this_property": ["HSE06 single point with band energies (16 atoms, 3×3×3 k-mesh, bands at 3 k-points): 20 s on 16 vCPUs (AMD EPYC).", "r²SCAN single point, 2 runs (16 atoms): 17 s (16 k-points) and 25 s (4×4×4 k-mesh) on 4 vCPUs (Intel Xeon).", "r²SCAN single point with band energies (16 atoms, 16 k-points, bands at 30 k-points): 6 s on 16 vCPUs (AMD EPYC).", "r²SCAN single point with band energies (16 atoms, 16 k-points, bands at 11 k-points): 28 s on 4 vCPUs (Intel Xeon).", "r²SCAN+SOC single point with band energies (16 atoms, 16 k-points, with a search for the band edges over many further k-points): 23 s on 16 vCPUs (Intel Xeon).", "Together these used 18 vCPU-minutes.", "Of these, the runs added for a study of the band edges with spin–orbit coupling (methods run: r²SCAN, r²SCAN+SOC) used 12 vCPU-minutes.", "A calculation may also rest on runs that weren't added for it."]}}